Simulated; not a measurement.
{"formula": "CuBr", "space_group": "P4/nmm", "property": "spin–orbit splittings at the band edges", "method": {"name": "r²SCAN with spin–orbit coupling", "program": "dft", "known_error": "In our tests on 11 semiconductors with no atom heavier than tellurium, r²SCAN's split-off energies were typically 5% under the measured ones (in Carrier and Wei, arXiv:cond-mat/0403409), while its gaps are usually too narrow, and its spin splittings have had only one test against measurement (Sakano et al., arXiv:1205.3005)."}, "notes": ["The bands, and so the gap, were made self-consistent with spin–orbit coupling, with no atom moved.", "The crystal has an inversion, which with time reversal keeps every level twofold, so no band's spins are split.", "The remaining notes are on the crystal's structure and ground state.", "Another structure of this formula, one from Alexandria in space group I4/m, lies 29 meV per atom below the crystal.", "r²SCAN binds monovalent Cu in halides too weakly against divalent Cu and the metal, by 0.3 to 0.5 eV for each Cu atom in our tests against measurement. So it makes the real CuCl, CuBr and CuI unstable, and halides with less Cu too stable.", "r²SCAN+rVV10 puts Cu's and Ag's filled d levels too high, so such a compound's gap is typically 1 to 2 eV too narrow, and can close."], "values": {"r²SCAN_gap_without_the_coupling_eV": 1.38, "r²SCAN_gap_with_the_coupling_eV": 1.32, "valence_top_at": "Γ", "conduction_bottom_at": "Γ", "valence_spin_splitting_meV": 0, "valence_spin_splitting_coefficient_α_eV_Å": 0, "conduction_spin_splitting_meV": 0, "conduction_spin_splitting_coefficient_α_eV_Å": 0}, "measured": ["Measured on CuBr (zinc blende, F-43m): band gap 3.05 eV (298 K).", "Measured on CuBr (F-43m): band gap 3.08 eV."], "structure": {"origin_choice": 2, "cell": {"a": 3.821, "c": 5.845}, "sites": [["Cu", "2a", 0.75, 0.25, 0], ["Br", "2c", 0.25, 0.25, 0.2744]], "relaxed_in": "r²SCAN+rVV10", "starting_structure": "a calculated one from the Materials Project"}, "ground_state": {"method": "r²SCAN+rVV10", "program": "dft", "energy_above_hull_meV_per_atom": 50, "magnetic_order": "none"}, "notes_on_the_results": {"notes": ["Without the coupling, neither edge is a threefold level that lies clear of the other bands, so no split-off energy is given."]}, "run_times": {"this_property": ["r²SCAN single point, 2 runs (4 atoms): 6 s (100 k-points) and 12 s (490 k-points) on 4 vCPUs.", "r²SCAN single point with band energies, 2 runs (4 atoms, 100 k-points): 5 s (bands at 88 k-points) and 5 s (bands at 3 k-points) on 4 vCPUs (AMD EPYC).", "r²SCAN+SOC single point with band energies (4 atoms, 100 k-points, with a search for the band edges over many further k-points): 12 s on 4 vCPUs (AMD EPYC).", "Together these used 2.7 vCPU-minutes."]}}